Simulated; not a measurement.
{"formula": "GaSe", "space_group": "P6_3mc", "property": "Seebeck coefficient against doping and temperature", "of": {"carriers": "electrons"}, "method": {"name": "Boltzmann equation at a constant relaxation time, on r²SCAN's bands with spin–orbit coupling and without rVV10", "program": "The DFT code and BoltzTraP2 26.3.1", "known_error": "In our only tests with gaps over 1 eV in r²SCAN, on three oxides and TiCoSb, whose gaps reach 2.2 eV, it fell short of all 14 measured coefficients, typically by a third. Our checks add no k-points between the lines that a note describes, so a value can occasionally be off by several times what they show, above all where many bands cross near an edge, as in a supercell."}, "notes": ["Each mass is that of one parabolic band with as many electrons and the same conductivity or Seebeck coefficient.", "The values without an axis are for grains of all orientations side by side.", "While one sign of carrier conducts, the coefficient depends on how the relaxation time changes with energy, and not on its length. The second set of values has scattering in proportion to the density of states, which in doped crystals missed measurements by more, nearly always falling short, and sometimes had the wrong sign.", "Doping only moves the Fermi level in the static crystal's bands, which is crude at 10²¹ per cm³. Phonon drag and polarons are left out, and whether the crystal can be so doped or so heated isn't calculated.", "The remaining notes are on the crystal's structure and ground state.", "The gap in r²SCAN+rVV10 is typically 20 to 30% too narrow, by our tests."], "structure": {"cell": {"a": 3.755, "c": 32.175}, "sites": [["Ga", "2a", 0, 0, 0], ["Ga", "2a", 0, 0, 0.0756], ["Ga", "2b", "1/3", "2/3", 0.2496], ["Ga", "2b", "1/3", "2/3", 0.3252], ["Se", "2a", 0, 0, 0.2137], ["Se", "2a", 0, 0, 0.3612], ["Se", "2b", "1/3", "2/3", 0.464], ["Se", "2b", "1/3", "2/3", 0.6116]], "relaxed_in": "r²SCAN+rVV10", "starting_structure": "a measured one from the Crystallography Open Database"}, "values": {"net_doping_per_cm3": [1e+18, 1e+19, 1e+20, 1e+21], "seebeck_coefficient_microvolt_per_K": {"300 K": [-465, -288, -145, -50], "600 K": [-617, -421, -238, -94], "900 K": [-687, -489, -297, -130]}, "seebeck_coefficient_with_scattering_by_density_of_states_microvolt_per_K": {"300 K": [-272, -99, -42, -27], "600 K": [-446, -254, -111, -51], "900 K": [-547, -352, -179, -72]}, "seebeck_coefficient_by_axis_microvolt_per_K": {"a": {"300 K": [-473, -296, -155, -51], "600 K": [-626, -430, -246, -98], "900 K": [-695, -497, -304, -135]}, "c": {"300 K": [-447, -268, null, null], "600 K": [null, null, null, null], "900 K": [null, null, null, null]}}, "conductivity_over_relaxation_time_1e18_per_ohm_m_s": {"300 K": [0.096, 0.9, 7.5, 60], "600 K": [0.072, 0.71, 6.7, 57], "900 K": [0.063, 0.63, 6.2, 55]}, "conductivity_over_relaxation_time_by_axis_1e18_per_ohm_m_s": {"a": {"300 K": [0.1, 0.96, 8.4, 72], "600 K": [0.082, 0.81, 7.8, 71], "900 K": [0.075, 0.75, 7.4, 68]}, "c": {"300 K": [0.084, 0.78, null, null], "600 K": [null, null, null, null], "900 K": [null, null, null, null]}}, "undoped_seebeck_coefficient_microvolt_per_K": {"900 K": null}, "undoped_seebeck_coefficient_with_scattering_by_density_of_states_microvolt_per_K": {"900 K": null}, "undoped_seebeck_coefficient_by_axis_microvolt_per_K": {"a": {"900 K": -664}, "c": {"900 K": null}}, "undoped_conductivity_over_relaxation_time_1e18_per_ohm_m_s": {"900 K": 0.001}, "undoped_conductivity_over_relaxation_time_by_axis_1e18_per_ohm_m_s": {"a": {"900 K": 0.0008}, "c": {"900 K": null}}, "undoped_carriers_of_each_sign_per_cm3": {"900 K": 8400000000000000.0}, "fermi_level_above_the_conduction_band_bottom_eV": {"300 K": [-0.05, 0.02, 0.1, 0.28], "600 K": [-0.2, -0.08, 0.05, 0.26], "900 K": [-0.38, -0.2, -0.01, 0.24]}, "conductivity_mass_in_electron_masses": {"300 K": [0.29, 0.31, 0.38, 0.47], "600 K": [0.39, 0.4, 0.42, 0.49], "900 K": [0.45, 0.45, 0.46, 0.52]}, "seebeck_mass_in_electron_masses": {"300 K": [0.8, 0.92, 1.3, 1.7], "600 K": [1.3, 1.3, 1.4, 1.7], "900 K": [1.5, 1.5, 1.5, 1.7]}, "highest_power_factor_over_relaxation_time_1e10_W_per_m_K2_s": {"300 K": 18, "600 K": 53, "900 K": 92}, "doping_at_that_power_factor_per_cm3": {"300 K": 6e+20, "600 K": 6e+20, "900 K": 8e+20}, "seebeck_coefficient_at_that_power_factor_microvolt_per_K": {"300 K": -71, "600 K": -123, "900 K": -142}, "with_a_coefficient_of_at_least_100_microvolt_per_K": {"highest_power_factor_over_relaxation_time_1e10_W_per_m_K2_s": {"300 K": 17}, "doping_at_that_power_factor_per_cm3": {"300 K": 2e+20}, "seebeck_coefficient_at_that_power_factor_microvolt_per_K": {"300 K": -102}}, "gap_of_these_bands_eV": 1.46}, "ground_state": {"method": "r²SCAN+rVV10", "program": "dft", "energy_above_hull_meV_per_atom": 0, "magnetic_order": "none"}, "notes_on_the_results": {"notes": ["The bands have a gap of 1.46 eV, against a gap of 1.48 eV without spin–orbit coupling.", "The sums count the calculated bands' states within 1.2 eV of the band edges, with BoltzTraP2's limit on the Fermi function's argument (fd._FD_XMAX) set to 60. For the second set, our script finds the mean squared velocity at each energy in bins of 0.005 meV, on up to eight randomly shifted k-meshes.", "BoltzTraP2 interpolated the bands from 276 k-points that symmetry leaves distinct, and misses further points near the edges by about 2 meV. The crystal's lattice planes lie up to 32.2 Å apart, so each k-point near a band edge was put on a line of 16 across the zone, at right angles to those planes. As a check, the sums were repeated with lines of half as many, and with a Fourier series that is smoother from one line to the next, each time with other random shifts. That changes the given tables of Seebeck coefficients and conductivities by 4% or less, with a coefficient's size taken as at least 86 μV/K and at most 500. Any that it changes by over 5%, or doesn't give, is null, as is an axis's coefficient wherever its conductivity is. So is any mass or power factor that rests on one, or itself changes by over 10%, or whose best doping isn't settled.", "The undoped values hang on the gap, and the coefficient above all on the assumption that electrons and holes have the same relaxation time. At 900 K they hold only for a perfect crystal, since a real one's defects can outnumber so few carriers. At 300 and 600 K so few carriers cross the gap that they aren't given.", "The highest power factor is sought among the dopings of 10¹⁷ to 10²¹ per cm³ that give the coefficient the carriers' own sign, and leave the Fermi level within 0.5 eV of the gap. At 300 K its coefficient is under 100 μV/K in size, so the carriers' own conduction of heat would leave a poor thermoelectric."]}, "run_times": {"this_property": ["r²SCAN single point, 2 runs (16 atoms): 11 s (36 k-points) and 18 s (200 k-points) on 4 vCPUs (AMD EPYC).", "r²SCAN single point with band energies, 2 runs (16 atoms, 36 k-points): 21 s (bands at 42 k-points) and 29 s (bands at 3 k-points) on 4 vCPUs.", "r²SCAN+SOC single point with band energies, 3 runs (16 atoms, 36 k-points): from 41 s (bands at 28 k-points) to 86 s (bands at 65 k-points) on 16 vCPUs (AMD EPYC), summing to 2.9 min.", "r²SCAN+SOC single point with band energies, 2 runs (16 atoms, 36 k-points): 3.9 min (bands at 95 k-points) and 4.0 min (bands at 96 k-points) on 16 vCPUs (Intel Xeon).", "BoltzTraP2, band interpolation and Boltzmann transport, 3 runs (16 atoms, 26 bands): from 29 s (156 irreducible k-points) to 1.7 min (276 irreducible k-points) on 4 vCPUs (AMD EPYC), summing to 3.7 min.", "Together these used 3.2 vCPU-hours."]}}